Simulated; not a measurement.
{"formula": "Y3Cu3Zn8", "space_group": "Immm", "property": "electric field gradients and quadrupole couplings", "method": {"name": "r²SCAN", "program": "dft", "known_error": "In our tests on 74 crystals, 83 quadrupole couplings of various elements lay typically 10% from the measured ones, and within 25% four times in five, though small ones can be far off."}, "notes": ["The gradients are for atoms at rest. Vzz is the tensor's principal value of largest size. A coupling is the size of eQVzz/h, for the isotope's tabulated quadrupole moment Q (Stone, IAEA, INDC(NDS)-0833, 2021). A site's number counts its element's sites in the structure's order."], "caution": "Some of these results are doubtful; see the notes after them.", "structure": {"cell": {"a": 4.302, "b": 8.681, "c": 12.635}, "sites": [["Y", "2a", 0, 0, 0], ["Y", "4i", 0, 0, 0.2975], ["Cu", "2d", 0.5, 0, 0.5], ["Cu", "4h", 0, 0.1793, 0.5], ["Zn", "8l", 0, 0.2881, 0.1271], ["Zn", "8l", 0, 0.3562, 0.3413]], "relaxed_in": "r²SCAN", "starting_structure": "a calculated one from the Alexandria database"}, "values": {"sites": {"Y1": {"Vzz_1e21_V_per_m2": -8.24, "asymmetry": 0.1}, "Y2": {"Vzz_1e21_V_per_m2": 4.0, "asymmetry": 0.47}, "Cu1": {"Vzz_1e21_V_per_m2": 1.68, "asymmetry": 0.93, "Vzz_axis": "along b", "isotope": "63Cu", "quadrupole_coupling_size_MHz": 8.91, "highest_NQR_line_MHz": 5.06}, "Cu2": {"Vzz_1e21_V_per_m2": 2.06, "asymmetry": 0.13, "Vzz_axis": "along b", "isotope": "63Cu", "quadrupole_coupling_size_MHz": 11.0, "highest_NQR_line_MHz": 5.51}, "Zn1": {"Vzz_1e21_V_per_m2": 4.59, "asymmetry": 0.47, "isotope": "67Zn", "quadrupole_coupling_size_MHz": 13.5, "highest_NQR_line_MHz": 3.9}, "Zn2": {"Vzz_1e21_V_per_m2": 4.48, "asymmetry": 0.42, "isotope": "67Zn", "quadrupole_coupling_size_MHz": 13.2, "highest_NQR_line_MHz": 3.83}}}, "ground_state": {"method": "r²SCAN", "program": "dft", "energy_above_hull_meV_per_atom": 46, "magnetic_order": "none"}, "notes_on_the_results": {"notes": ["At Cu1, a coarser mesh of k-points changes the gradient by 6%.", "By Löwdin's projections, Cu1's d orbitals hold 9.78 electrons, and dxy + dx²−y² − (dxz + dyz)/2 − dz² is −0.01, with z along the axis of Vzz; Cu2's d orbitals hold 9.77 electrons, and dxy + dx²−y² − (dxz + dyz)/2 − dz² is 0.00, with z along the axis of Vzz. These counts move charge from anions to cations, so they compare only between sites with like neighbours, and to about 0.03 electron. A positive imbalance makes Vzz more positive, but uneven p orbitals, which aren't counted, often outweigh it.", "At Y1, Y2, Zn1 and Zn2, a coarser mesh of k-points may change the gradient by up to a quarter, or by 0.04 × 10²¹ V/m² where it is small.", "Where the asymmetry is near 1, Vzz's sign and axis say little."]}, "run_times": {"this_property": ["r²SCAN single point with electric field gradients, 2 runs (14 atoms): 11 s (400 k-points) and 27 s (864 k-points) on 16 vCPUs (AMD EPYC).", "r²SCAN single point (14 atoms, 400 k-points): 18 s on 16 vCPUs (AMD EPYC).", "Together these used 15 vCPU-minutes."]}}